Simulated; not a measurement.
{"formula": "Be2Ge2AsP3", "space_group": "C2", "property": "point defect", "of": {"defect": "Sb on Ge's site"}, "method": {"name": "HSE06 supercell at one k-point, with the atoms held where r²SCAN left them after a search in PBEsol, and corrected for its size", "program": "VASP 6.6.1, with our DFT code for the band gap and the permittivities, and pydefect 0.10.1 for the correction", "known_error": "Twenty donors' levels were 0.13 eV from measured ones on average, but the eight deeper than 0.1 eV were 0.3 off and the worst 1.2."}, "notes": ["Charges from +1 to −1 were calculated, in a supercell of 48 atoms whose images lie 9.8 Å apart. There, at one mean-value k-point, away from Γ, VASP relaxed eleven defect structures with PBEsol, and then, with r²SCAN, the best at each charge that the defect held. A relaxation stops, often at its first step in the second functional, once it is predicted to gain under 4 meV more in the first or 8 meV in the second, and that gain is counted. One that runs out of steps may have up to 50 meV left. The size correction (after Kumagai and Oba) uses a static permittivity of 11.0 to 11.3 by axis.", "Only the nearest neighbours are listed, so longer bonds may be left out."], "caution": "Some of these results are doubtful; see the notes after them.", "structure": {"cell": {"a": 11.739, "b": 5.235, "c": 5.241, "beta": 116.47}, "sites": [["Be", "4c", 0.1283, 0, 0.87], ["Ge", "4c", 0.1265, 0.513, 0.3815], ["As", "2a", 0, 0.2265, 0], ["P", "2b", 0, 0.7838, 0.5], ["P", "4c", 0.2499, 0.2571, 0.7739]], "relaxed_in": "r²SCAN", "starting_structure": "a calculated one from the Open Quantum Materials Database"}, "values": {"host_band_gap_eV": 1.48, "stable_charges": [1, 0], "transition_levels": [{"charges": "+1/0", "above_valence_band_eV": 1.44, "below_conduction_band_eV": 0.04}]}, "ground_state": {"method": "r²SCAN", "program": "our DFT code", "energy_above_hull_meV_per_atom": 4, "magnetic_order": "none"}, "notes_on_the_results": {"notes": ["VASP then ran HSE06 on three of the defect's structures and on the perfect cell, with the atoms held. Those are the states that were stable in r²SCAN or might become so, and the hybrid hasn't tested any other charge. The valence-band top is the perfect cell's highest level, moved by r²SCAN's step from its k-point to the true top, and the gap of 1.5 eV is HSE06's by our DFT code.", "As the Fermi level rises through the gap, the defect's charge goes from +1 to 0. (+1/0) lies 1.44 eV above the valence-band top and 0.04 eV below the conduction-band bottom. No negative state was found to be stable in the gap (though the crossing (0/−1) lies only 0.21 eV inside the conduction band).", "Counting from the valence-band top, the study from r²SCAN's energies, in the same gap, has (+1/0) at 1.31 eV.", "At a charge of +1, it has 3 P at 2.48 Å and 1 As at 2.57 Å, where Ge had 3 P at 2.33 Å and 1 As at 2.41 Å. At a charge of 0, with one unpaired electron and 70% of the atoms' spin on three P and one Sb, it has 3 P at 2.54 to 2.57 Å and 1 As at 2.61 Å, where Ge had 3 P at 2.33 Å and 1 As at 2.41 Å.", "At a charge of −1 the extra electrons spread widely from each of the search's usual starting structures that settled in PBEsol, whose conduction band lies too low. So four distorted starting structures were relaxed again at a k-point where that band lies 0.46 eV higher. The lowest structure that kept those electrons localised gave no such state back at the usual k-point, with its atoms held. A DX centre isn't ruled out.", "The remaining notes are on the crystal's structure and ground state.", "At its size, the gap in r²SCAN is typically 20 to 40% too narrow, by our tests, and can be under half the real one."]}, "run_times": {"this_property": ["Our DFT code, r²SCAN single point, 2 runs (8 atoms): 6 s (72 k-points) and 11 s (245 k-points) on 4 vCPUs (AMD EPYC).", "Our DFT code, HSE06 single point with band energies (8 atoms, 5×5×5 k-mesh, bands at 3 k-points): 60 s on 16 vCPUs (AMD EPYC).", "Our DFT code, r²SCAN single point with band energies (8 atoms, 128 k-points, bands at 4 k-points): 6 s on 4 vCPUs (AMD EPYC 9R45).", "Our DFT code, r²SCAN DFPT Γ-point phonons, permittivity and Born charges with their ground state (8 atoms, 147 k-points, 9×9×9 k-mesh for the density and further k-points of its own for the field's response): 51 s on 16 vCPUs (AMD EPYC).", "pydefect, finite-size charge corrections, 13 runs: 2 to 3 s each on 4 vCPUs, summing to 37 s.", "Its runs, timed or not, include those on the perfect crystal, and the semilocal search for the defect's structures."]}}